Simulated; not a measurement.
{"formula": "Na3Mn2Te4", "space_group": "C2/c", "property": "relaxed structure and formation energy", "method": {"name": "r²SCAN+rVV10", "program": "dft"}, "notes": ["A learned potential took the relaxation's first steps, and DFT finished it. No distortion of lower symmetry was looked for, except any that an order of spins or orbitals brings, so the crystal may be unstable against one.", "The values with spin–orbit coupling rest on a further run, with no atom moved and the spins started along c. All the others leave it out.", "The hull is built from a list of measured and predicted phases of these elements, in the same method. Most of those were relaxed by a learned potential and then loosely by DFT, which in a few left the potential's cell as it was.", "In our tests the cohesive energies of 22 transition metals missed by 0.4 eV per atom on average, and a compound carries its elements' errors in proportion.", "A label such as Na1 counts that element's sites, in the structure's order.", "The formation energy is relative to bcc Na, antiferromagnetic δ-Mn (lower in r²SCAN+rVV10 than its usual form) and trigonal Te.", "Our list of phases has no other structure of this formula, so none was compared.", "r²SCAN+rVV10 can give a metal moments that are too large, or that the real one lacks, and can choose the wrong order."], "caution": "Some of these results are doubtful; see the notes after them.", "structure": {"cell": {"a": 14.192, "b": 11.022, "c": 6.729, "beta": 93.49}, "sites": [["Na", "4e", 0, 0.1082, 0.25], ["Na", "8f", 0.1216, 0.3722, 0.9824], ["Mn", "8f", 0.2084, 0.1322, 0.5711], ["Te", "8f", 0.1085, 0.3343, 0.4882], ["Te", "8f", 0.1532, 0.0857, 0.9367]], "relaxed_in": "r²SCAN+rVV10", "before_relaxation": {"source": "a calculated one from the Alexandria database", "space_group": "C2/c", "cell": {"a": 14.159, "b": 11.056, "c": 7.076, "beta": 93.24}, "sites": [["Na", "4e", 0, 0.1071, 0.25], ["Na", "8f", 0.1228, 0.3719, 0.9746], ["Mn", "8f", 0.2071, 0.1266, 0.5832], ["Te", "8f", 0.1104, 0.3313, 0.4856], ["Te", "8f", 0.1528, 0.0862, 0.9318]]}}, "values": {"formation_energy_eV_per_atom": -0.807, "energy_above_hull_meV_per_atom": 36, "cohesive_energy_eV_per_atom": 3.07, "band_gap_eV": 0.0, "states_at_fermi_level_per_eV_per_atom": 0.1, "unenhanced_sommerfeld_coefficient_mJ_per_K2_per_mol_of_atoms": 0.24, "density_g_per_cm3": 4.36, "volume_Å3_per_atom": 29.19, "magnetic_order": "antiferromagnetic", "kind_of_order_is_decided_in_this_method": true, "net_moment_μB_per_formula_unit": 0.0, "formation_energy_with_spin_orbit_eV_per_atom": -0.802, "band_gap_with_spin_orbit_eV": 0.0, "states_at_fermi_level_with_spin_orbit_per_eV_per_atom": 0.11, "dimensions_of_bonding": 3, "is_polar": false, "nearest_neighbours_Å": {"Mn–Te": 2.67, "Na–Te": 3.13}, "neighbours": {"Na1": "6 Te (2 at 3.13, 2 at 3.25 and 2 at 3.29 Å) [NaTe₆ octahedron, angles 74 to 99°]", "Na2": "6 Te at 3.21 to 3.45 Å [NaTe₆ octahedron, angles 77 to 100°]", "Mn": "4 Te (1 at 2.67 and 3 at 2.68 Å) and 1 Mn at 3.03 Å [MnTe₄, with angles of 92 to 122°]", "Te1": "2 Mn at 2.68 Å (69° apart) and 5 Na at 3.24 to 3.45 Å", "Te2": "2 Mn at 2.67 and 2.68 Å (113° apart) and 4 Na at 3.13 to 3.25 Å"}, "shortest_distances_of_other_pairs_Å": {"Na–Mn": 3.57, "Na–Na": 3.88}, "lowest_mixture_of_other_formulas": [{"formula": "Na2MnTe2", "space_group": "Ibam", "share_of_atoms": 0.833, "formation_energy_eV_per_atom": -0.93, "structure_is_by_analogy": true}, {"formula": "MnTe2", "space_group": "P-3m1", "share_of_atoms": 0.167, "formation_energy_eV_per_atom": -0.41, "structure_is_by_analogy": true}], "energy_above_that_mixture_meV_per_atom": 36}, "notes_on_the_results": {"notes": ["The states at the Fermi level are averaged over about 0.1 eV. Its bands overlap so little that this average may be what gives it most of them, so they and the Sommerfeld coefficient are only rough.", "Through its 6 Te, Na1 shares faces with 2 Na, edges with 2 Na and 4 Mn, and corners with 10 Na (Na–Te–Na 125 to 142°) and 4 Mn. Through its 6 Te, Na2 shares a face with 1 Na, edges with 6 Na and 3 Mn, and corners with 7 Na (Na–Te–Na 125 to 165°) and 6 Mn. Through its 4 Te, Mn shares edges with 5 Na and 1 Mn, and corners with 8 Na and 2 Mn (Mn–Te–Mn 113°).", "The MnTe₂ in the mixture lies 5 meV per atom below a measured form, which is in space group Pa-3 (COD 1011352).", "It has no gap, as the valence and conduction bands overlap, by at least 0.05 eV.", "With spin–orbit coupling it has no gap, as the valence and conduction bands overlap by at least 0.05 eV. Without it there is none, as they overlap by at least 0.05 eV. The two overlaps come from different k-points, so a change in them needn't all be the coupling's.", "Its bands, in r²SCAN+rVV10, touch or overlap only slightly, and that functional can close a real gap."], "on_the_method": {"known_error": "On compounds with a large volume per atom in our tests, it missed measured formation enthalpies by 0.06 eV per atom and volumes by 1.7% on average. Its competing phases and elements may have used any of our builds. Put on one zero, their energies agreed within 0.13 meV per atom in nine of ten, but about one magnetic run in fifty ended in another state."}}, "run_times": {"relaxation_and_ground_state": ["The learned potential PET-OMat, first guess at the structure, which DFT may not use (18 atoms): 8 s on 4 vCPUs (Intel Xeon).", "r²SCAN+rVV10 single point, 14 runs (spin-polarised): from 12 s (18 atoms, 64 k-points, light settings) to 75 s (18 atoms, 192 k-points) on 16 vCPUs, summing to 7.1 min.", "r²SCAN+rVV10 relaxation, 2 runs (18 atoms, spin-polarised, 6 steps): 36 s (90 k-points) and 2.0 min (80 k-points) on 16 vCPUs.", "r²SCAN+rVV10 single point with band energies, 2 runs (18 atoms, 192 k-points, spin-polarised): 1.9 min (bands at 30 k-points) and 4.5 min (bands at 139 k-points) on 16 vCPUs (Intel Xeon).", "r²SCAN+rVV10 single point with density of states (18 atoms, 45 k-points, 360-point k-mesh for the density of states, spin-polarised): 4.6 min on 16 vCPUs (Intel Xeon).", "r²SCAN+rVV10+SOC single point with density of states (18 atoms, 45 k-points, 360-point k-mesh for the density of states): 39 min on 16 vCPUs (Intel Xeon).", "r²SCAN+rVV10+SOC single point with band energies (18 atoms, 45 k-points, bands at 9 k-points): 2.0 min on 16 vCPUs (Intel Xeon).", "Together these used 17 vCPU-hours."]}}